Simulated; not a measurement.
{"formula": "Tl2U3OsO12", "space_group": "Cm", "property": "Bader charges", "method": {"name": "r²SCAN, with Bader's analysis of the density", "program": "our DFT code", "known_error": "In our tests on over 100 crystals, our DFT code's and VASP's mean charges of an element differed by 0.01 e in the median, and by about 0.3 e at most, in perchlorates, where our DFT code's match a calculation with all the electrons."}, "notes": ["Sites are numbered by element in the order of the structure's list, and are given only where an element's atoms differ by 0.05 e or more.", "A Bader charge is not an oxidation state: in a salt it's usually smaller, and in an alloy it also counts how the atoms share the space.", "Our own script averages the atoms' charges, and gives any maximum of the density on a bond between two like atoms of a non-metal or metalloid to those atoms.", "Electrons between the atoms, as in an electride, count as an atom's unless the density has a maximum there.", "The values leave out spin–orbit coupling.", "The remaining notes are on the crystal's structure and ground state.", "A partly filled 5f shell has several states in r²SCAN, and a calculation can end in one that is up to 0.1 eV per atom above the lowest, with another gap and another ranking of the magnetic orders. An order of the 5f electrons can distort a crystal far more here than it really does: in our tests it strained a cubic one by 3.5%.", "The ground state's moments on uranium are the spins alone, without the orbital moments that spin–orbit coupling brings. The real moments on uranium, and their order, may be quite different, or they may vanish.", "Without a U, r²SCAN can turn an insulating oxide or halide with moments into a metal.", "The magnetic orders were compared without spin–orbit coupling, which is strong on Os, and can change which is lowest.", "r²SCAN can give a metal moments that are too large, or that the real one lacks, and can choose the wrong order."], "caution": "The crystal's structure or ground state is in some doubt; see the notes after the results.", "values": {"mean_charges_e": {"Tl": 0.84, "U": 2.98, "Os": 2.49, "O": -1.09}, "charges_of_unlike_sites_e": {"U1": 3.03, "U2": 2.95, "O1": -1.15, "O2": -1.08, "O3": -1.02, "O4": -1.13, "O5": -1.06, "O6": -1.11, "O7": -1.09, "O8": -1.09}, "mean_basin_volumes_Å3": {"Tl": 36.2, "U": 14.8, "Os": 10.6, "O": 15.9}}, "structure": {"cell": {"a": 13.074, "b": 7.848, "c": 7.649, "beta": 122.92}, "sites": [["Tl", "2a", 0, 0, 0], ["Tl", "2a", 0.2603, 0, 0.7153], ["U", "2a", 0.5643, 0, 0.686], ["U", "4b", 0.3131, 0.2514, 0.1908], ["Os", "2a", 0.5617, 0, 0.1844], ["O", "2a", 0.2407, 0, 0.1194], ["O", "2a", 0.5041, 0, 0.8892], ["O", "2a", 0.6143, 0, 0.4719], ["O", "2a", 0.885, 0, 0.2422], ["O", "4b", 0.1758, 0.3212, 0.2366], ["O", "4b", 0.1919, 0.3121, 0.8683], ["O", "4b", 0.4353, 0.1845, 0.5071], ["O", "4b", 0.438, 0.1733, 0.1153]], "relaxed_in": "r²SCAN", "starting_structure": "a calculated one from the Alexandria database"}, "ground_state": {"method": "r²SCAN", "program": "our DFT code", "energy_above_hull_meV_per_atom": 52, "magnetic_order": "antiferromagnetic", "kind_of_order_is_decided_in_this_method": false}, "notes_on_the_results": {"notes": ["The basins leave out 4% of the cell, where the density is under 0.001 electrons per bohr³.", "The remaining notes are on the crystal's structure and ground state.", "The crystal's relaxation began in space group R-3m with 18 atoms in the primitive cell, and didn't keep that symmetry.", "The magnetic order is undecided, since the lowest states are too close to rank with confidence.", "The ground state's Fermi level lies less than 0.1 eV above a gap of about 0.6 eV, with 2 electrons between them for every 36 atoms, and less than 0.1 eV below a gap of about 0.4 eV, with 2 holes between them for every 36 atoms. r²SCAN puts the filled 5f levels of uranium too high and the empty ones too low, which can close a gap."]}, "run_times": {"this_property": ["Our DFT code, r²SCAN single point with Bader charges (36 atoms, 160 k-points, spin-polarised): 5.0 min on 16 vCPUs (Intel Xeon)."]}}